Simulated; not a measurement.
{"formula": "PtCuSn2", "space_group": "P-3m1", "property": "surface energy and work function", "of": {"face": "(0 0 0 1)", "terminations": ["Cu, with Sn at 1.31 Å beneath it as cut", "Sn, with Pt at 1.32 Å beneath it as cut"]}, "method": {"name": "r²SCAN on a slab", "program": "dft", "known_error": "In our r²SCAN tests, work functions were 0.2 eV too low on average and up to 0.7 (37 faces of 16 crystals), and five elements' mean surface energies within 21% of measurement; compounds' are untested."}, "notes": ["The surface stress is rough: in our test on one face of a metal, it went from 0.8 to 1.9 N/m with the mesh and the thickness.", "The cut breaks 20.2 Cu–Sn (2.72 Å) and 6.7 Pt–Cu (2.63 Å) bonds per nm², for the two new faces together.", "The slab's two sides differ, so its energy and stress are their means, and any pair of numbers is in the order of the terminations.", "The slab is bare and stoichiometric. A learned potential (PET-OMat) chose its cut and starting positions, from which r²SCAN relaxed it, with its middle held. A reconstruction may have been missed, and no other thickness was tried.", "The values leave out spin–orbit coupling."], "structure": {"cell": {"a": 4.139, "c": 5.259}, "sites": [["Pt", "1a", 0, 0, 0], ["Cu", "1b", 0, 0, 0.5], ["Sn", "2d", "1/3", "2/3", 0.2517]], "relaxed_in": "r²SCAN", "starting_structure": "a calculated one from the Open Quantum Materials Database", "slab": {"atoms": 12, "thickness_A": 15.8, "surface_cell": {"a": 4.14, "b": 4.14, "gamma": 120.0}}}, "values": {"mean_surface_energy_J_per_m2": 1.22, "work_function_eV": [4.35, 4.0], "mean_tensile_surface_stress_averaged_over_directions_N_per_m": 0.3, "outer_atoms_move_out_from_slab_middle_A": [{"Cu": -0.1}, {"Sn": -0.11}]}, "ground_state": {"method": "r²SCAN", "program": "dft", "energy_above_hull_meV_per_atom": 7, "magnetic_order": "none"}, "notes_on_the_results": {"notes": ["Another cut of this face gives 1.23 J/m²."]}, "run_times": {"this_property": ["The learned potential PET-OMat, first guess at the structure, which DFT may not use (4 atoms): 10 s on 4 vCPUs (AMD EPYC).", "The learned potential PET-OMat, screening and relaxations of candidate slabs, 3 runs (at most 112 atoms): from 31 s (1 face) to 2.4 min (12 faces) on 16 vCPUs (AMD EPYC), summing to 3.9 min.", "r²SCAN relaxation in a fixed cell, 5 runs (cell with vacuum): from 16 s (16 atoms, 63 k-points, 5 steps) to 3.2 min (40 atoms, 30 k-points, 5 steps) on 16 vCPUs, summing to 6.2 min.", "r²SCAN single point, 6 runs: from 13 s (8 atoms, 1,456 k-points) to 2.4 min (40 atoms, 63 k-points, cell with vacuum) on 16 vCPUs, summing to 6.4 min.", "r²SCAN single point, 4 runs: from 30 s (4 atoms, 2,548 k-points) to 3.2 min (4 atoms, 4,312 k-points) on 4 vCPUs (Intel Xeon), summing to 7.2 min.", "Together these used 4.9 vCPU-hours.", "These runs were for 5 cuts of its faces together."]}}